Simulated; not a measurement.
{"formula": "Cd5ZnBr12", "space_group": "C2/m", "property": "Bader charges", "method": {"name": "r²SCAN+rVV10, with Bader's analysis of the density", "program": "our DFT code", "known_error": "In our tests on over 100 crystals, our DFT code's and VASP's mean charges of an element differed by 0.01 e in the median, and by about 0.3 e at most, in perchlorates, where our DFT code's match a calculation with all the electrons."}, "notes": ["A Bader charge is not an oxidation state: in a salt it's usually smaller, and in an alloy it also counts how the atoms share the space.", "Our own script averages the atoms' charges, and gives any maximum of the density on a bond between two like atoms of a non-metal or metalloid to those atoms.", "The remaining notes are on the crystal's structure and ground state.", "The gap of a halide in r²SCAN+rVV10 is typically 25 to 35% too narrow, by our tests."], "structure": {"cell": {"a": 6.823, "b": 11.818, "c": 12.752, "beta": 100.27}, "sites": [["Cd", "2a", 0, 0, 0], ["Cd", "4g", 0, 0.3329, 0], ["Cd", "4h", 0, 0.1667, 0.5], ["Zn", "2d", 0, 0.5, 0.5], ["Br", "4i", 0.2235, 0, 0.6208], ["Br", "4i", 0.3749, 0, 0.1256], ["Br", "8j", 0.1986, 0.3416, 0.6207], ["Br", "8j", 0.1243, 0.1668, 0.8731]], "relaxed_in": "r²SCAN+rVV10", "starting_structure": "a calculated one from the Alexandria database"}, "values": {"mean_charges_e": {"Cd": 1.08, "Zn": 1.09, "Br": -0.54}, "mean_basin_volumes_Å3": {"Cd": 16.8, "Zn": 11.7, "Br": 34.1}}, "ground_state": {"method": "r²SCAN+rVV10", "program": "our DFT code", "energy_above_hull_meV_per_atom": 11, "magnetic_order": "none"}, "run_times": {"this_property": ["Our DFT code, r²SCAN+rVV10 single point with Bader charges (18 atoms, 105 k-points): 26 s on 16 vCPUs (Intel Xeon)."]}}